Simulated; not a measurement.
{"material": "amorphous Al₂O₃ on InP", "family": "amorphous insulators on silicon, germanium and other cubic channels", "design": {"channel": "InP", "host": "Al", "guest": null, "share": 0.4, "nitrogen": 0}, "what": "one periodic stack of amorphous Al₂O₃ and InP(001), with two interfaces", "formula": "Al68In48O114P40", "method": "A stack is periodic, with two abrupt interfaces on InP(001), and has no native oxide, interlayer, hydrogen or fixed charge. Both of the channel's faces end in In. The insulator has just enough extra anions to take the electrons of the faces' cut bonds. The insulator was melted and quenched between the faces by the learned potential PET-MAD, with every mass set to 25 u, under restraints that keep the channel whole, its back bonds free of anions, the anions apart and the film unpolarised. Then r²SCAN relaxed it for up to about eight steps at one k-point, with the channel's inner planes held, and lined up the two sides by the potentials at their atoms. The insulator's edges are medians over 6 cells of the glass alone, which PET-MAD quenched and r²SCAN relaxed. They are from PBE0 with 1/ε∞ of exact exchange, in one snapshot of PET-MAD's zero-point and 300 K vibrations. The channel's edges are HSE06's at r²SCAN's lattice, with the valence edge raised as spin–orbit coupling raises r²SCAN's. The code is our DFT code, but for the channel's lattice and spin–orbit shift and the glass's ε∞, which are VASP's.", "check_against_measurements": {"summary": "This method failed its check, against internal photoemission from one group on 12 channels and photoemission from seven groups on silicon. Between channels, a change in the insulator's conduction edge over the channel's valence edge was 0.68 eV off (root mean square), where 0.5 was allowed and predicting no change gives 0.70. A change of insulator was 0.69 eV off for electrons, against 0.64, and 0.87 for holes, against 0.92. Without silica, both were about twice as far off as predicting no change. Against internal photoemission, the conduction edges of insulators other than silica lay 0.5 eV too low on silicon, on average, and 0.5 eV too high on germanium. Barriers for holes were 0.7 eV too high on average, and Al₂O₃'s and HfO₂'s on silicon 0.9 to 2.3 eV too high. Nine of the alloy channels weren't compared, SiGe among them. The channel's gap, which the barrier for electrons subtracts, is unchecked, as are the density, the permittivity and the bonds.", "properties": {}}, "caveats": ["The potential feels no long-range field, and it sets where the ions near the interface end up, and so the interface's dipole. Melting eight pairs again in r²SCAN moved their mean barriers by up to 0.7 eV, and the standard errors leave that out.", "A stack has a gap if r²SCAN gives it over 0.3 eV at its one k-point. The others are averaged in, and the mean is unsound if they are the majority.", "By our own rule, a cell is partly crystallised if its cations' strongest Bragg peak is over half a perfect crystal's. Glassy ones have 0.15 to 0.4 of it, and some lie between.", "The hybrid's gaps of these glasses can miss those of real films by about 2 eV either way. Silica's is 9.9 eV against a measured 8.9 (Afanas'ev and Stesmans, 2000)."], "against_photoemission": "In this design's mean, the insulator's conduction edge over the channel's valence edge is 0.21 eV above one group's measured value, and the barrier for holes is 0.99 eV above what follows from that group's gap of the insulator.", "this_stack": {"electron_barrier_ev": 2.662, "hole_barrier_ev": 3.259, "r2scan_gap_at_one_k_point_ev": 1.608}, "mean_of_all_stacks": {"electron_barrier_ev": 2.929, "hole_barrier_ev": 2.992, "percent_with_a_gap": 100.0}, "partly_crystallised": false, "strongest_bragg_peak_of_the_cations": 0.223, "mean_atom_of_the_channel_faces": {"bonds_to_insulator_anions": 2.562, "bonds_to_insulator_cations": 0.5, "bonds_along_the_face": 0.0, "share_with_under_four_bonds": 0.0}, "largest_force_left_ev_angstrom": 0.181, "quench_ps": 13.8, "structure_from_learned_potential": {"lattice_angstrom": [[11.81, 0.0, 0.0], [0.0, 11.81, 0.0], [0.0, 0.0, 31.546]], "sites_fractional": [["In", 0.9703, 0.9641, 0.4805], ["In", 0.2622, 0.2497, 0.4646], ["In", 0.0212, 0.5039, 0.4632], ["In", 0.2633, 0.7531, 0.4659], ["In", 0.5304, 0.9867, 0.4723], ["In", 0.7392, 0.2453, 0.4709], ["In", 0.4978, 0.5006, 0.4725], ["In", 0.7429, 0.7068, 0.4652], ["P", 0.1303, 0.3634, 0.4185], ["P", 0.3902, 0.1144, 0.4243], ["P", 0.1172, 0.8761, 0.4268], ["P", 0.3797, 0.6212, 0.4192], ["P", 0.6188, 0.3709, 0.4221], ["P", 0.8792, 0.1213, 0.4274], ["P", 0.6367, 0.8585, 0.4216], ["P", 0.8839, 0.6114, 0.4169], ["In", 0.9944, 0.2424, 0.3752], ["In", 0.2491, 0.0005, 0.3773], ["In", 0.0006, 0.7523, 0.3748], ["In", 0.2513, 0.499, 0.3736], ["In", 0.4986, 0.2471, 0.3743], ["In", 0.7541, 0.0009, 0.3769], ["In", 0.501, 0.7504, 0.3739], ["In", 0.7452, 0.492, 0.3742], ["P", 0.125, 0.125, 0.3276], ["P", 0.375, 0.375, 0.3276], ["P", 0.125, 0.625, 0.3276], ["P", 0.375, 0.875, 0.3276], ["P", 0.625, 0.125, 0.3276], ["P", 0.875, 0.375, 0.3276], ["P", 0.625, 0.625, 0.3276], ["P", 0.875, 0.875, 0.3276], ["In", 0.0, 0.0, 0.2808], ["In", 0.25, 0.25, 0.2808], ["In", 0.0, 0.5, 0.2808], ["In", 0.25, 0.75, 0.2808], ["In", 0.5, 0.0, 0.2808], ["In", 0.75, 0.25, 0.2808], ["In", 0.5, 0.5, 0.2808], ["In", 0.75, 0.75, 0.2808], ["P", 0.125, 0.375, 0.234], ["P", 0.375, 0.125, 0.234], ["P", 0.125, 0.875, 0.234], ["P", 0.375, 0.625, 0.234], ["P", 0.625, 0.375, 0.234], ["P", 0.875, 0.125, 0.234], ["P", 0.625, 0.875, 0.234], ["P", 0.875, 0.625, 0.234], ["In", 0.0, 0.25, 0.1872], ["In", 0.25, 0.0, 0.1872], ["In", 0.0, 0.75, 0.1872], ["In", 0.25, 0.5, 0.1872], ["In", 0.5, 0.25, 0.1872], ["In", 0.75, 0.0, 0.1872], ["In", 0.5, 0.75, 0.1872], ["In", 0.75, 0.5, 0.1872], ["P", 0.125, 0.125, 0.1404], ["P", 0.375, 0.375, 0.1404], ["P", 0.125, 0.625, 0.1404], ["P", 0.375, 0.875, 0.1404], ["P", 0.625, 0.125, 0.1404], ["P", 0.875, 0.375, 0.1404], ["P", 0.625, 0.625, 0.1404], ["P", 0.875, 0.875, 0.1404], ["In", 0.9864, 0.0147, 0.0933], ["In", 0.2514, 0.2512, 0.0937], ["In", 0.9988, 0.5023, 0.0961], ["In", 0.248, 0.7544, 0.0923], ["In", 0.4953, 0.0049, 0.0922], ["In", 0.754, 0.2469, 0.0929], ["In", 0.492, 0.506, 0.0959], ["In", 0.746, 0.757, 0.096], ["P", 0.1392, 0.3953, 0.0495], ["P", 0.3628, 0.1265, 0.0419], ["P", 0.1165, 0.8901, 0.0495], ["P", 0.3791, 0.6295, 0.0451], ["P", 0.6258, 0.3876, 0.054], ["P", 0.868, 0.1285, 0.0401], ["P", 0.6378, 0.8907, 0.049], ["P", 0.8809, 0.6373, 0.0521], ["In", 0.0017, 0.2767, 0.0101], ["In", 0.2055, 0.0243, 0.9958], ["In", 0.0041, 0.7571, 0.0027], ["In", 0.2309, 0.5358, 0.997], ["In", 0.5233, 0.2432, 0.0111], ["In", 0.734, 0.9728, 0.9792], ["In", 0.5111, 0.7673, 0.0066], ["In", 0.7316, 0.54, 0.0116], ["O", 0.992, 0.8133, 0.8838], ["Al", 0.631, 0.4158, 0.9286], ["Al", 0.2159, 0.7947, 0.7869], ["O", 0.2976, 0.1945, 0.5267], ["O", 0.1778, 0.6715, 0.8161], ["O", 0.7218, 0.3464, 0.8918], ["O", 0.5327, 0.5076, 0.6665], ["O", 0.6125, 0.9499, 0.5532], ["Al", 0.4836, 0.0554, 0.5837], ["Al", 0.3143, 0.2514, 0.6334], ["Al", 0.2661, 0.5163, 0.5179], ["O", 0.2768, 0.6968, 0.9011], ["O", 0.6867, 0.6682, 0.7246], ["O", 0.5413, 0.4358, 0.8316], ["Al", 0.602, 0.8356, 0.5933], ["O", 0.2233, 0.1474, 0.6073], ["O", 0.3914, 0.5978, 0.5193], ["O", 0.6697, 0.0914, 0.4943], ["O", 0.0018, 0.1657, 0.632], ["Al", 0.2067, 0.6784, 0.6588], ["O", 0.3173, 0.5558, 0.6948], ["O", 0.0433, 0.4239, 0.8145], ["O", 0.1598, 0.5992, 0.4919], ["O", 0.3851, 0.8991, 0.8876], ["O", 0.3229, 0.8554, 0.8174], ["O", 0.1769, 0.4745, 0.9351], ["Al", 0.0243, 0.5196, 0.9302], ["O", 0.0895, 0.9603, 0.6198], ["Al", 0.6379, 0.3206, 0.8474], ["Al", 0.0704, 0.9881, 0.8047], ["O", 0.429, 0.1378, 0.6323], ["Al", 0.8421, 0.9228, 0.6643], ["O", 0.5072, 0.7694, 0.7271], ["Al", 0.2549, 0.7835, 0.9448], ["O", 0.8566, 0.8015, 0.5006], ["O", 0.8913, 0.2288, 0.9231], ["Al", 0.4583, 0.2152, 0.722], ["O", 0.5426, 0.2979, 0.7568], ["Al", 0.9707, 0.521, 0.845], ["O", 0.5862, 0.5599, 0.5801], ["O", 0.1798, 0.2656, 0.8059], ["Al", 0.6248, 0.7005, 0.9227], ["Al", 0.6678, 0.4703, 0.5395], ["O", 0.538, 0.9535, 0.6241], ["Al", 0.9764, 0.7488, 0.701], ["O", 0.8025, 0.8493, 0.8174], ["O", 0.7433, 0.751, 0.5806], ["O", 0.8392, 0.2895, 0.6361], ["O", 0.1003, 0.0339, 0.538], ["Al", 0.0337, 0.1837, 0.9227], ["O", 0.5554, 0.2987, 0.9483], ["O", 0.9702, 0.4032, 0.9638], ["Al", 0.8399, 0.1166, 0.8873], ["O", 0.9368, 0.0334, 0.7885], ["Al", 0.813, 0.4067, 0.6674], ["Al", 0.0524, 0.2855, 0.836], ["Al", 0.0393, 0.73, 0.8379], ["Al", 0.1257, 0.0867, 0.6433], ["O", 0.9835, 0.6211, 0.7267], ["O", 0.4687, 0.0782, 0.9249], ["O", 0.7287, 0.0694, 0.9206], ["O", 0.7529, 0.5412, 0.6555], ["O", 0.7639, 0.7226, 0.8949], ["O", 0.7664, 0.1744, 0.7479], ["O", 0.19, 0.0394, 0.7794], ["O", 0.2597, 0.8514, 0.739], ["Al", 0.1307, 0.6739, 0.5539], ["O", 0.1121, 0.7788, 0.6804], ["Al", 0.2192, 0.6053, 0.8654], ["O", 0.2346, 0.7751, 0.5329], ["O", 0.6286, 0.6538, 0.9774], ["O", 0.8776, 0.8567, 0.964], ["O", 0.0071, 0.4194, 0.5985], ["O", 0.9208, 0.4625, 0.891], ["Al", 0.2953, 0.9666, 0.8524], ["Al", 0.4847, 0.4253, 0.7795], ["O", 0.1736, 0.6986, 0.9814], ["Al", 0.9291, 0.4871, 0.5571], ["Al", 0.6501, 0.5302, 0.7017], ["O", 0.5602, 0.8998, 0.8298], ["Al", 0.8492, 0.3713, 0.9263], ["O", 0.8169, 0.0729, 0.6794], ["O", 0.4628, 0.6685, 0.8101], ["O", 0.5593, 0.2091, 0.8707], ["O", 0.393, 0.5646, 0.6102], ["Al", 0.8557, 0.9154, 0.7698], ["Al", 0.7099, 0.6176, 0.6084], ["O", 0.1933, 0.5283, 0.5663], ["Al", 0.0654, 0.9357, 0.9007], ["O", 0.523, 0.7174, 0.8824], ["O", 0.0707, 0.6011, 0.8767], ["O", 0.7598, 0.077, 0.8398], ["O", 0.7491, 0.435, 0.9614], ["O", 0.1655, 0.9102, 0.9407], ["Al", 0.4669, 0.928, 0.9318], ["Al", 0.5529, 0.5889, 0.8506], ["O", 0.6194, 0.1127, 0.9866], ["O", 0.5248, 0.4006, 0.5291], ["Al", 0.6325, 0.7764, 0.6919], ["O", 0.8794, 0.0178, 0.5332], ["O", 0.9318, 0.2067, 0.8376], ["Al", 0.05, 0.5052, 0.7053], ["O", 0.1787, 0.0835, 0.6932], ["O", 0.3841, 0.3457, 0.5964], ["O", 0.9131, 0.6487, 0.8261], ["O", 0.7887, 0.5241, 0.5704], ["O", 0.5992, 0.5426, 0.9035], ["Al", 0.1466, 0.4635, 0.6132], ["O", 0.1239, 0.5514, 0.6584], ["O", 0.9799, 0.6307, 0.5523], ["O", 0.4711, 0.7773, 0.5697], ["O", 0.8707, 0.9884, 0.613], ["Al", 0.6478, 0.2546, 0.5707], ["O", 0.7334, 0.1387, 0.5853], ["O", 0.9923, 0.8321, 0.5708], ["Al", 0.2661, 0.0161, 0.7276], ["Al", 0.2281, 0.3714, 0.897], ["Al", 0.291, 0.4208, 0.7134], ["O", 0.3757, 0.8538, 0.9699], ["Al", 0.2325, 0.0851, 0.5564], ["Al", 0.999, 0.313, 0.6388], ["O", 0.9596, 0.4013, 0.6844], ["O", 0.3402, 0.4094, 0.7699], ["O", 0.3905, 0.9674, 0.6974], ["O", 0.9759, 0.0516, 0.903], ["O", 0.5952, 0.8563, 0.9454], ["O", 0.6542, 0.574, 0.4961], ["O", 0.7167, 0.9739, 0.7638], ["Al", 0.4189, 0.1786, 0.8853], ["Al", 0.8431, 0.1369, 0.6286], ["O", 0.1444, 0.9826, 0.8564], ["O", 0.3393, 0.1091, 0.8439], ["O", 0.3997, 0.8725, 0.4886], ["Al", 0.7323, 0.0375, 0.5422], ["O", 0.7366, 0.3029, 0.8067], ["Al", 0.8792, 0.7504, 0.5523], ["O", 0.3544, 0.9903, 0.5636], ["O", 0.3393, 0.2859, 0.9059], ["O", 0.6187, 0.3523, 0.6094], ["Al", 0.3785, 0.8232, 0.7075], ["Al", 0.5723, 0.6665, 0.7677], ["O", 0.9488, 0.4177, 0.51], ["Al", 0.4545, 0.8033, 0.8437], ["Al", 0.7796, 0.7132, 0.8374], ["Al", 0.5036, 0.4422, 0.6135], ["O", 0.5517, 0.5258, 0.749], ["O", 0.5167, 0.1832, 0.5551], ["O", 0.7261, 0.3265, 0.5297], ["Al", 0.8899, 0.758, 0.9223], ["O", 0.1538, 0.4371, 0.7385], ["O", 0.5667, 0.1163, 0.7032], ["O", 0.9066, 0.8681, 0.7226], ["O", 0.3486, 0.742, 0.6631], ["O", 0.3259, 0.3899, 0.4998], ["O", 0.6045, 0.7264, 0.6399], ["Al", 0.6044, 0.1549, 0.9307], ["O", 0.9571, 0.646, 0.9493], ["O", 0.7263, 0.4004, 0.7142], ["Al", 0.9877, 0.9829, 0.5741], ["O", 0.3592, 0.1373, 0.7519], ["O", 0.6976, 0.9067, 0.6856], ["O", 0.1571, 0.7183, 0.6071], ["O", 0.2458, 0.4619, 0.8501], ["Al", 0.4576, 0.6306, 0.5667], ["O", 0.3667, 0.302, 0.6893], ["Al", 0.2739, 0.1554, 0.7961], ["Al", 0.0533, 0.8169, 0.6253], ["Al", 0.6864, 0.9564, 0.8188], ["Al", 0.7064, 0.0566, 0.716], ["Al", 0.4874, 0.0357, 0.6652], ["Al", 0.6947, 0.3019, 0.7532], ["Al", 0.424, 0.6094, 0.6619], ["Al", 0.1976, 0.4171, 0.7937], ["O", 0.0689, 0.8394, 0.7984], ["Al", 0.4124, 0.2987, 0.5422], ["O", 0.6685, 0.639, 0.8158], ["O", 0.1072, 0.2782, 0.8884], ["O", 0.1046, 0.1596, 0.9704], ["O", 0.9143, 0.7898, 0.6508], ["Al", 0.8302, 0.1594, 0.7996], ["O", 0.1772, 0.3391, 0.6427], ["Al", 0.3615, 0.8525, 0.5417]]}, "structure_after_r2scan": {"lattice_angstrom": [[11.81, 0.0, 0.0], [0.0, 11.81, 0.0], [0.0, 0.0, 31.546]], "sites_fractional": [["In", 0.9692, 0.9615, 0.4788], ["In", 0.2607, 0.2486, 0.4632], ["In", 0.0176, 0.5031, 0.4622], ["In", 0.2581, 0.7473, 0.4663], ["In", 0.5319, 0.9761, 0.476], ["In", 0.7411, 0.2467, 0.4708], ["In", 0.4919, 0.5, 0.4712], ["In", 0.7427, 0.7064, 0.464], ["P", 0.1276, 0.3623, 0.418], ["P", 0.3917, 0.1111, 0.4258], ["P", 0.1171, 0.8744, 0.4267], ["P", 0.3776, 0.6217, 0.4185], ["P", 0.6176, 0.3699, 0.4223], ["P", 0.8801, 0.1211, 0.4274], ["P", 0.6354, 0.8577, 0.4216], ["P", 0.8821, 0.6106, 0.4157], ["In", 0.9933, 0.241, 0.3745], ["In", 0.2499, 0.0004, 0.3781], ["In", 0.0006, 0.752, 0.3747], ["In", 0.25, 0.4978, 0.3736], ["In", 0.4971, 0.2446, 0.375], ["In", 0.7532, 0.001, 0.3772], ["In", 0.5003, 0.7498, 0.3737], ["In", 0.7431, 0.4905, 0.374], ["P", 0.125, 0.125, 0.3276], ["P", 0.375, 0.375, 0.3276], ["P", 0.125, 0.625, 0.3276], ["P", 0.375, 0.875, 0.3276], ["P", 0.625, 0.125, 0.3276], ["P", 0.875, 0.375, 0.3276], ["P", 0.625, 0.625, 0.3276], ["P", 0.875, 0.875, 0.3276], ["In", 0.0, 0.0, 0.2808], ["In", 0.25, 0.25, 0.2808], ["In", 0.0, 0.5, 0.2808], ["In", 0.25, 0.75, 0.2808], ["In", 0.5, 0.0, 0.2808], ["In", 0.75, 0.25, 0.2808], ["In", 0.5, 0.5, 0.2808], ["In", 0.75, 0.75, 0.2808], ["P", 0.125, 0.375, 0.234], ["P", 0.375, 0.125, 0.234], ["P", 0.125, 0.875, 0.234], ["P", 0.375, 0.625, 0.234], ["P", 0.625, 0.375, 0.234], ["P", 0.875, 0.125, 0.234], ["P", 0.625, 0.875, 0.234], ["P", 0.875, 0.625, 0.234], ["In", 0.0, 0.25, 0.1872], ["In", 0.25, 0.0, 0.1872], ["In", 0.0, 0.75, 0.1872], ["In", 0.25, 0.5, 0.1872], ["In", 0.5, 0.25, 0.1872], ["In", 0.75, 0.0, 0.1872], ["In", 0.5, 0.75, 0.1872], ["In", 0.75, 0.5, 0.1872], ["P", 0.125, 0.125, 0.1404], ["P", 0.375, 0.375, 0.1404], ["P", 0.125, 0.625, 0.1404], ["P", 0.375, 0.875, 0.1404], ["P", 0.625, 0.125, 0.1404], ["P", 0.875, 0.375, 0.1404], ["P", 0.625, 0.625, 0.1404], ["P", 0.875, 0.875, 0.1404], ["In", 0.9849, 0.0159, 0.0922], ["In", 0.2501, 0.2517, 0.0931], ["In", 0.9977, 0.5028, 0.0953], ["In", 0.2463, 0.755, 0.0915], ["In", 0.4943, 0.005, 0.0912], ["In", 0.7532, 0.2475, 0.0925], ["In", 0.4911, 0.5063, 0.0951], ["In", 0.7452, 0.7575, 0.0951], ["P", 0.1358, 0.3946, 0.0475], ["P", 0.3578, 0.1249, 0.0402], ["P", 0.1126, 0.888, 0.0475], ["P", 0.3739, 0.6275, 0.0432], ["P", 0.6239, 0.3867, 0.0522], ["P", 0.8627, 0.1278, 0.0384], ["P", 0.6355, 0.8898, 0.0468], ["P", 0.8774, 0.6358, 0.0499], ["In", 0.9957, 0.2773, 0.0081], ["In", 0.1969, 0.0235, 0.9936], ["In", 0.9985, 0.7559, 0.9999], ["In", 0.2237, 0.5347, 0.9942], ["In", 0.5205, 0.2409, 0.0095], ["In", 0.7251, 0.9701, 0.9754], ["In", 0.5047, 0.7666, 0.0047], ["In", 0.7265, 0.54, 0.0089], ["O", 0.9815, 0.8113, 0.8809], ["Al", 0.6214, 0.4147, 0.9259], ["Al", 0.2034, 0.7946, 0.7841], ["O", 0.2921, 0.1955, 0.5263], ["O", 0.1658, 0.6698, 0.812], ["O", 0.7109, 0.3471, 0.8882], ["O", 0.5135, 0.5088, 0.6648], ["O", 0.6213, 0.927, 0.5423], ["Al", 0.4613, 0.0657, 0.5838], ["Al", 0.3132, 0.2527, 0.6336], ["Al", 0.2587, 0.5153, 0.5187], ["O", 0.2651, 0.6963, 0.8965], ["O", 0.6751, 0.6644, 0.7216], ["O", 0.5252, 0.4357, 0.8284], ["Al", 0.5986, 0.8365, 0.5882], ["O", 0.2106, 0.1583, 0.6065], ["O", 0.3849, 0.5968, 0.5184], ["O", 0.668, 0.0935, 0.4922], ["O", 0.9869, 0.1671, 0.6312], ["Al", 0.1879, 0.6656, 0.6625], ["O", 0.2851, 0.5505, 0.6894], ["O", 0.0296, 0.4208, 0.811], ["O", 0.157, 0.594, 0.4895], ["O", 0.3756, 0.8981, 0.8848], ["O", 0.3096, 0.853, 0.8153], ["O", 0.1675, 0.4737, 0.9314], ["Al", 0.0157, 0.5176, 0.9272], ["O", 0.0812, 0.9608, 0.6204], ["Al", 0.6247, 0.3214, 0.844], ["Al", 0.0587, 0.987, 0.8026], ["O", 0.4182, 0.1348, 0.6318], ["Al", 0.83, 0.9166, 0.6635], ["O", 0.4977, 0.7667, 0.7244], ["Al", 0.2467, 0.7814, 0.9413], ["O", 0.8657, 0.7964, 0.4975], ["O", 0.8804, 0.228, 0.9202], ["Al", 0.4486, 0.2096, 0.7218], ["O", 0.5272, 0.2932, 0.7574], ["Al", 0.9589, 0.5187, 0.8418], ["O", 0.579, 0.5573, 0.5784], ["O", 0.1659, 0.2614, 0.8026], ["Al", 0.6152, 0.6989, 0.92], ["Al", 0.6641, 0.4702, 0.5369], ["O", 0.5365, 0.9625, 0.6162], ["Al", 0.9573, 0.7397, 0.7006], ["O", 0.7892, 0.8475, 0.8156], ["O", 0.7423, 0.7446, 0.5753], ["O", 0.8111, 0.2763, 0.6284], ["O", 0.0935, 0.0331, 0.5378], ["Al", 0.0224, 0.1823, 0.9205], ["O", 0.5479, 0.2968, 0.9462], ["O", 0.962, 0.4012, 0.9609], ["Al", 0.8296, 0.1174, 0.8838], ["O", 0.9255, 0.0318, 0.7855], ["Al", 0.7326, 0.3845, 0.6501], ["Al", 0.0398, 0.2833, 0.8333], ["Al", 0.0283, 0.7276, 0.8353], ["Al", 0.1138, 0.0919, 0.6424], ["O", 0.9578, 0.6121, 0.726], ["O", 0.4588, 0.0766, 0.9219], ["O", 0.7187, 0.0692, 0.9169], ["O", 0.7281, 0.5351, 0.6518], ["O", 0.7545, 0.7191, 0.8923], ["O", 0.7543, 0.1734, 0.7451], ["O", 0.1777, 0.0365, 0.7765], ["O", 0.2516, 0.8526, 0.7367], ["Al", 0.1217, 0.6756, 0.5574], ["O", 0.0961, 0.7712, 0.683], ["Al", 0.2084, 0.6024, 0.8612], ["O", 0.2256, 0.7711, 0.5338], ["O", 0.6216, 0.6533, 0.9745], ["O", 0.8704, 0.8557, 0.9607], ["O", 0.0006, 0.4027, 0.5959], ["O", 0.9115, 0.4604, 0.8881], ["Al", 0.2837, 0.9642, 0.8503], ["Al", 0.4644, 0.4237, 0.7763], ["O", 0.1667, 0.6964, 0.9779], ["Al", 0.9222, 0.4807, 0.5559], ["Al", 0.6338, 0.5277, 0.7001], ["O", 0.5463, 0.8972, 0.825], ["Al", 0.8396, 0.3705, 0.9237], ["O", 0.8057, 0.0676, 0.677], ["O", 0.4503, 0.667, 0.8075], ["O", 0.5476, 0.2093, 0.8676], ["O", 0.3835, 0.5631, 0.607], ["Al", 0.8445, 0.9131, 0.7684], ["Al", 0.7026, 0.6206, 0.6061], ["O", 0.1811, 0.5252, 0.5667], ["Al", 0.0539, 0.9339, 0.8985], ["O", 0.5137, 0.7173, 0.8796], ["O", 0.06, 0.5991, 0.8728], ["O", 0.7469, 0.0763, 0.8364], ["O", 0.74, 0.4356, 0.9581], ["O", 0.1562, 0.9087, 0.9379], ["Al", 0.4579, 0.926, 0.9291], ["Al", 0.5401, 0.5873, 0.8481], ["O", 0.6099, 0.1082, 0.9834], ["O", 0.5219, 0.3989, 0.5287], ["Al", 0.622, 0.7732, 0.6889], ["O", 0.8765, 0.011, 0.5317], ["O", 0.9178, 0.2054, 0.8351], ["Al", 0.0173, 0.4934, 0.7031], ["O", 0.1731, 0.0857, 0.6911], ["O", 0.3852, 0.3424, 0.5951], ["O", 0.9013, 0.6469, 0.8232], ["O", 0.782, 0.5163, 0.5706], ["O", 0.5867, 0.5411, 0.9008], ["Al", 0.1327, 0.459, 0.6142], ["O", 0.0889, 0.5486, 0.6563], ["O", 0.9745, 0.6242, 0.5519], ["O", 0.4628, 0.7789, 0.5684], ["O", 0.8634, 0.9788, 0.6113], ["Al", 0.6431, 0.2497, 0.5705], ["O", 0.721, 0.126, 0.5825], ["O", 0.9938, 0.8255, 0.5702], ["Al", 0.2584, 0.0135, 0.7252], ["Al", 0.217, 0.3699, 0.8934], ["Al", 0.2586, 0.4059, 0.7025], ["O", 0.3685, 0.849, 0.9665], ["Al", 0.2209, 0.0908, 0.5562], ["Al", 0.9544, 0.3114, 0.6373], ["O", 0.931, 0.3898, 0.6821], ["O", 0.321, 0.4074, 0.764], ["O", 0.3835, 0.9633, 0.6927], ["O", 0.9651, 0.0507, 0.8999], ["O", 0.5876, 0.8559, 0.9418], ["O", 0.6515, 0.5722, 0.494], ["O", 0.7062, 0.972, 0.7616], ["Al", 0.4081, 0.1767, 0.8825], ["Al", 0.8307, 0.1234, 0.6254], ["O", 0.133, 0.9796, 0.8538], ["O", 0.3277, 0.1063, 0.8414], ["O", 0.3902, 0.8712, 0.4891], ["Al", 0.7291, 0.0303, 0.5383], ["O", 0.7238, 0.3045, 0.803], ["Al", 0.8793, 0.7472, 0.55], ["O", 0.3405, 0.9927, 0.5631], ["O", 0.3279, 0.284, 0.9023], ["O", 0.6142, 0.3491, 0.6131], ["Al", 0.3692, 0.8209, 0.7054], ["Al", 0.5608, 0.6645, 0.7658], ["O", 0.9331, 0.4175, 0.507], ["Al", 0.4419, 0.8015, 0.8412], ["Al", 0.7683, 0.7105, 0.835], ["Al", 0.4941, 0.4449, 0.6115], ["O", 0.5378, 0.5238, 0.7469], ["O", 0.5103, 0.1832, 0.5542], ["O", 0.7207, 0.3243, 0.5309], ["Al", 0.8806, 0.755, 0.9197], ["O", 0.1301, 0.4272, 0.7337], ["O", 0.5582, 0.1145, 0.7008], ["O", 0.8883, 0.8625, 0.7205], ["O", 0.3337, 0.7357, 0.663], ["O", 0.3218, 0.3901, 0.4993], ["O", 0.6068, 0.7333, 0.6348], ["Al", 0.5941, 0.1533, 0.9279], ["O", 0.9492, 0.6439, 0.9464], ["O", 0.6883, 0.3836, 0.7048], ["Al", 0.9831, 0.9767, 0.5731], ["O", 0.3505, 0.1287, 0.7504], ["O", 0.6812, 0.9068, 0.6832], ["O", 0.1503, 0.716, 0.6101], ["O", 0.2329, 0.4588, 0.8461], ["Al", 0.4507, 0.6325, 0.5655], ["O", 0.3639, 0.2947, 0.6882], ["Al", 0.2615, 0.1518, 0.7936], ["Al", 0.047, 0.8157, 0.6275], ["Al", 0.6731, 0.9549, 0.8164], ["Al", 0.6964, 0.0543, 0.7144], ["Al", 0.4859, 0.0301, 0.6624], ["Al", 0.6781, 0.2989, 0.7499], ["Al", 0.3991, 0.6013, 0.6601], ["Al", 0.1819, 0.4124, 0.7883], ["O", 0.0558, 0.8382, 0.7955], ["Al", 0.4066, 0.3001, 0.5405], ["O", 0.6569, 0.6369, 0.813], ["O", 0.0955, 0.2763, 0.8854], ["O", 0.0953, 0.1576, 0.9677], ["O", 0.9037, 0.7848, 0.6492], ["Al", 0.8171, 0.1597, 0.7967], ["O", 0.2002, 0.3581, 0.6476], ["Al", 0.3497, 0.8531, 0.542]]}, "definitions": "The barrier for holes is the channel's valence edge less the insulator's, and that for electrons is the insulator's conduction edge less the channel's. By our own rule, the glass's valence edge passes over one filled level for every 20 anions, which in oxides usually puts it 0.2 to 0.7 eV under the highest, and with nitrogen can put it further. Its conduction edge passes over up to as many empty levels that are spread over fewer than ten atoms.", "run_times": ["r²SCAN and HSE06 on the channel's crystal in our DFT code (8 atoms): 28 s on 16 vCPUs (AMD EPYC).", "melt, quench and vibrations of the glass with PET-MAD, 6 runs (125 atoms): 1,840 to 2,189 s each on 4 vCPUs (Intel Xeon).", "r²SCAN relaxation of the glass in our DFT code, 6 runs (125 atoms): 111 to 282 s each on 16 vCPUs (AMD EPYC, Intel Xeon).", "levels of the glass in our DFT code, once with HSE06 and twice with dielectric-dependent PBE0, 6 runs (125 atoms): 141 to 354 s each on 16 vCPUs (AMD EPYC, Intel Xeon).", "melt and quench of the insulator on the channel with PET-MAD, 10 runs (270 atoms): 1,100 to 2,019 s each on 16 vCPUs (AMD EPYC, Intel Xeon).", "r²SCAN relaxation of the stack in our DFT code, 10 runs (270 atoms): 130 to 333 s each on 16 vCPUs (AMD EPYC, Intel Xeon)."]}